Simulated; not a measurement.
{"material": "amorphous Hf₆₈Si₃₂ oxynitride with 22% N", "nominal_atomic_percent": {"Hf": 24.27, "N": 14.15, "O": 50.16, "Si": 11.42}, "how_its_cells_were_made": "The learned potential PET-MAD-S 1.6 cooled 6 melts of about 99 atoms (starting temperature 4200 to 4500 K) at 92 to 98 K/ps, with its pressure corrected to DFT's, to 45% of their starting temperature, and then to 300 K in a few ps. VASP, in r²SCAN+rVV10 without spin, then relaxed each glass's atoms and volume at 0 K. Springs kept the hot anions from pairing. So fast a quench leaves more disorder than a real glass has, and the composition may really crystallise or unmix.", "cell": "Number 1 of 6. One cell's values scatter about the glass's.", "atoms_in_the_cell": {"Hf": 24, "N": 14, "O": 49, "Si": 11}, "structure": {"method": "A learned potential's quench, last relaxed in r²SCAN+rVV10 by our DFT code.", "cubic_cell_side_angstrom": 10.763, "positions_angstrom": {"Hf": [[6.43, 9.92, 0.55], [0.72, 10.5, 0.73], [6.93, 4.06, 4.06], [4.72, 2.26, 2.77], [8.24, 6.68, 4.6], [1.4, 2.49, 5.5], [8.63, 1.61, 2.9], [4.59, 5.63, 1.37], [6.36, 8.36, 6.92], [10.04, 6.38, 7.25], [3.21, 6.19, 7.55], [1.17, 8.83, 8.27], [9.24, 0.09, 6.01], [4.13, 10.0, 2.63], [3.83, 0.04, 5.8], [8.97, 9.38, 8.99], [2.07, 2.74, 8.76], [9.22, 4.55, 1.83], [3.69, 5.03, 4.33], [6.33, 0.58, 8.08], [0.03, 7.95, 3.24], [4.36, 3.08, 6.7], [3.66, 0.65, 10.69], [6.85, 5.36, 7.41]], "N": [[6.57, 7.76, 5.05], [5.12, 4.26, 2.95], [1.58, 1.5, 10.49], [2.79, 4.21, 7.39], [4.1, 2.11, 9.16], [7.7, 9.96, 7.42], [3.26, 6.61, 5.63], [6.12, 9.04, 2.68], [5.17, 0.69, 1.37], [10.37, 1.51, 4.94], [8.48, 2.59, 1.1], [7.76, 5.57, 3.04], [4.15, 9.0, 4.55], [0.55, 3.61, 1.76]], "O": [[5.38, 4.53, 5.67], [2.64, 5.26, 2.57], [2.34, 9.19, 6.41], [1.86, 8.07, 3.87], [7.85, 4.98, 5.68], [3.15, 2.54, 1.45], [8.03, 10.46, 1.83], [0.29, 8.73, 1.52], [5.4, 10.52, 9.63], [8.56, 1.83, 7.05], [2.53, 10.56, 1.65], [6.7, 2.11, 3.42], [6.14, 6.67, 0.71], [3.19, 6.84, 0.46], [4.47, 0.67, 3.98], [0.39, 2.61, 7.41], [1.97, 0.69, 4.41], [7.33, 5.75, 9.27], [6.75, 2.29, 9.63], [10.64, 10.1, 9.72], [10.44, 9.86, 7.26], [5.03, 9.85, 7.16], [8.71, 8.27, 3.27], [5.1, 4.19, 0.03], [8.09, 7.13, 7.15], [1.97, 4.03, 10.23], [8.82, 6.02, 0.53], [2.73, 1.49, 6.84], [10.15, 6.91, 5.35], [5.44, 1.39, 6.45], [7.65, 8.31, 10.23], [8.94, 3.41, 3.57], [10.17, 7.75, 8.76], [5.37, 6.71, 7.58], [10.67, 0.65, 2.43], [1.26, 6.87, 7.55], [8.0, 10.6, 4.36], [5.67, 3.89, 8.15], [3.5, 2.96, 4.76], [9.38, 4.49, 7.67], [4.43, 9.06, 0.55], [4.65, 6.76, 3.19], [9.4, 2.49, 9.38], [8.0, 0.29, 10.07], [10.72, 5.89, 2.81], [2.23, 9.48, 10.13], [1.32, 4.25, 4.46], [3.28, 7.84, 8.83], [10.59, 9.71, 4.46]], "Si": [[7.7, 9.53, 3.15], [1.13, 4.72, 2.87], [5.34, 3.19, 9.6], [2.8, 8.14, 5.17], [3.33, 8.21, 10.42], [5.41, 7.99, 3.88], [9.57, 2.87, 7.81], [8.22, 1.94, 10.36], [7.5, 6.64, 10.6], [1.71, 2.96, 0.71], [0.43, 0.37, 3.98]]}}, "density": {"method": "The volume that VASP's r²SCAN+rVV10 gave after the learned potential's quench.", "known_error": "It was 4% from the measured density (root mean square) in 45 oxide glasses and dense films.", "g_per_cm3": 7.42}, "thermal_conductivity": {"method": "Calculated by the harmonic theory of Allen and Feldman, in r²SCAN+rVV10 without spin, by our plane-wave PAW DFT code. That relaxed the cell's atoms again at its volume, to 0.003 eV/Å, and found its force constants by perturbation theory, at 500 eV and Γ. They were interpolated to 4×4×4 wavevectors, with the long-ranged forces of the Born charges. A mode's diffusivity sums its couplings to the others by the heat flux, and we gave that sum's delta function a Gaussian's standard deviation of 1.3 meV, which is four spacings of the lower half of the modes. The modes have Bose–Einstein statistics, and the structure is frozen at every temperature. Anharmonicity, the long free paths of sound waves, any electrons' heat and a film's interfaces are left out.", "known_error": "It usually reads low, and it failed its check on films. For about 55 bulk oxide glasses at room temperature, it gave a median 0.8 of the measured value, and 0.65 to 1.1 for eight in ten. About a quarter of those were measured as diffusivities, which we multiplied by our own heat capacities. For 19 oxide and nitride films the median was 0.8 too, but that range was 0.5 to 1.6, and it predicted the changes between one laboratory's films no better than assuming none. In–Zn and In–Ga–Zn oxides read 0.45 to 0.75, and no oxide of Hf or Zr could be checked. Other temperatures are nearly unchecked, and the cold values can be much lower still, as Si₃N₄'s was at 100 K.", "at_300_k_w_per_m_k": 0.661, "along_x_y_and_z_at_300_k_w_per_m_k": [0.679, 0.62, 0.684], "by_temperature_w_per_m_k": {"100 K": 0.336, "150 K": 0.453, "200 K": 0.542, "250 K": 0.61, "300 K": 0.661, "400 K": 0.729, "500 K": 0.769, "600 K": 0.794}}, "dielectric_response": {"method": "Perturbation theory in r²SCAN+rVV10 by our DFT code, on a shifted 2×2×2 mesh, with the ions' part from the harmonic modes at Γ. One soft mode can dominate that part in a cell.", "known_error": "These weren't themselves checked against measurements. In 356 oxide cells both constants were a median 2% above those of a method in VASP, whose static constant erred by about 25% against measured oxides. That one was 1.6 to 1.8 times too high for five of nine films with much La or Zr, and only 0.4 to 0.6 of the four highest measured constants, those of Nb₂O₅, SrTa₂O₆, LaLuO₃ and a bismuth borate.", "electronic_dielectric_constant": 4.19, "static_dielectric_constant": 15.2, "mean_born_charges_e": {"Hf": 4.74, "N": -2.84, "O": -2.29, "Si": 3.48}}, "run_times": ["r²SCAN+rVV10 relaxation, perturbation theory with a field and Allen–Feldman sums in our DFT code (98 atoms): 848 s on 16 vCPUs (AMD EPYC)."]}